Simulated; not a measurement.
{"formula": "BaSr2CaSb2O", "space_group": "I4mm", "property": "effective masses", "method": {"name": "r²SCAN+rVV10 without spin–orbit coupling or phonons, as the bare bands' conductivity masses, averaged over each edge's carriers at 300 K", "program": "The DFT code and BoltzTraP2 26.3.1", "known_error": "In our tests against HSE06 with spin–orbit coupling, r²SCAN's mean masses were 8% off for the electrons of 12 semiconductors and 13% off for the holes of nine, which were mostly too light."}, "notes": ["A carrier's mass is the harmonic mean over directions.", "The distance to the next band is the least at one k-point, among the states within 0.1 eV of the edge.", "Spin–orbit coupling on its heavy atoms can change the masses markedly.", "Coordinates of k are in the reciprocal axes of the conventional cell.", "The remaining notes are on the crystal's structure and ground state.", "The gap in r²SCAN+rVV10 is typically 20 to 30% too narrow, by our tests.", "With spin–orbit coupling a gap in r²SCAN+rVV10 is usually too narrow, so it needn't be nearer the real one than the gap without."], "structure": {"cell": {"a": 4.958, "c": 17.539}, "sites": [["Ba", "2a", 0, 0, 0], ["Sr", "4b", 0, 0.5, 0.182], ["Ca", "2a", 0, 0, 0.336], ["Sb", "2a", 0, 0, 0.5421], ["Sb", "2a", 0, 0, 0.8123], ["O", "2a", 0, 0, 0.2039]], "relaxed_in": "r²SCAN+rVV10", "starting_structure": "a calculated one from the Open Quantum Materials Database"}, "values": {"electron_mass_mₑ": 0.26, "electron_masses_by_direction_mₑ": {"in the ab plane": 0.19, "along c": 1.0}, "electron_density_of_states_mass_mₑ": 0.32, "effective_density_of_conduction_states_at_300_K_per_cm3": 4.5e+18, "conduction_bottom_at": "zone-boundary point k = (0, 0, 1)", "distance_to_the_next_conduction_band_eV": 0.55, "hole_mass_mₑ": 0.4, "hole_masses_by_direction_mₑ": {"in the ab plane": 0.27, "along c": 12}, "hole_density_of_states_mass_mₑ": 1.4, "effective_density_of_valence_states_at_300_K_per_cm3": 4.3e+19, "valence_top_at": "zone-boundary point k = (0, 0, 1)", "distance_to_the_next_valence_band_eV": 0.0}, "ground_state": {"method": "r²SCAN+rVV10", "program": "dft", "energy_above_hull_meV_per_atom": 80, "magnetic_order": "none"}, "notes_on_the_results": {"notes": ["Two bands meet at the valence top, to within 5 meV."]}, "run_times": {"this_property": ["r²SCAN+rVV10 single point with band energies, 3 runs (7 atoms, 75 k-points): from 8 s (bands at 1 k-point) to 17 s (bands at 63 k-points) on 4 vCPUs (AMD EPYC), summing to 39 s.", "r²SCAN+rVV10 single point with band energies, 4 runs (7 atoms, 75 k-points): from 8 s (bands at 118 k-points) to 15 s (bands at 320 k-points) on 16 vCPUs, summing to 44 s.", "BoltzTraP2, band interpolation and Boltzmann transport (7 atoms, 4 bands, 433 irreducible k-points): 10 s on 4 vCPUs (AMD EPYC).", "Together these used 15 vCPU-minutes."]}}